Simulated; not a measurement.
{"formula": "TaNbTe4", "space_group": "P1", "property": "plasma frequency and Fermi velocity", "method": {"name": "r²SCAN+rVV10", "program": "The DFT code and BoltzTraP2 26.3.1", "known_error": "In our tests on 28 metals, its plasma frequencies missed the measured ones by 13% in the median and were mostly too high, most of all in the magnets Fe and FeSn, at 1.7 and 2.6 times the measured."}, "notes": ["BoltzTraP2 interpolated the bands from 5526 irreducible k-points. The sums over the Fermi surface are at 300 K, without spin–orbit coupling. The plasma frequency is Drude's, unscreened. All electrons are taken to have one mean free path λ, which isn't calculated. Correlations that make electrons heavier are left out."], "values": {"plasma_frequency_eV": 2.17, "rms_fermi_velocity_1e5_m_per_s": 3.71, "resistivity_times_mean_free_path_1e-16_ohm_m2": 41.4, "lowest_plasma_frequency_eV": 1.29, "highest_plasma_frequency_eV": 3.2, "resistivity_times_mean_free_path_along_best_axis_1e-16_ohm_m2": 20.6, "resistivity_times_mean_free_path_along_worst_axis_1e-16_ohm_m2": 95.1}, "structure": {"cell": {"a": 7.328, "b": 7.638, "c": 9.877, "alpha": 110.62, "beta": 100.69, "gamma": 103.89}, "sites": [["Ta", "1a", 0, 0, 0], ["Ta", "1a", 0.1743, 0.9867, 0.7089], ["Ta", "1a", 0.6735, 0.9867, 0.7088], ["Nb", "1a", 0.3486, 0.9736, 0.4204], ["Nb", "1a", 0.4995, 0.9997, 0.9983], ["Nb", "1a", 0.8484, 0.9736, 0.4205], ["Te", "1a", 0.0229, 0.6892, 0.4034], ["Te", "1a", 0.1314, 0.1971, 0.3284], ["Te", "1a", 0.2164, 0.7772, 0.0901], ["Te", "1a", 0.3241, 0.2835, 0.016], ["Te", "1a", 0.3564, 0.7043, 0.7211], ["Te", "1a", 0.4917, 0.2694, 0.6976], ["Te", "1a", 0.5232, 0.689, 0.4033], ["Te", "1a", 0.6314, 0.1967, 0.3285], ["Te", "1a", 0.7172, 0.7774, 0.0902], ["Te", "1a", 0.8257, 0.2835, 0.0159], ["Te", "1a", 0.8571, 0.7054, 0.7233], ["Te", "1a", 0.9917, 0.2692, 0.6973]], "relaxed_in": "r²SCAN+rVV10", "starting_structure": "a calculated one from the Materials Project"}, "ground_state": {"method": "r²SCAN+rVV10", "program": "dft", "energy_above_hull_meV_per_atom": 8, "magnetic_order": "none"}, "notes_on_the_results": {"notes": ["The plasma frequency is 3.20 eV along a, 1.50 at 11° from the normal to the ab plane and 1.29 at 18° from b, with a root mean square of 2.17. On their own k-mesh, these sums have 0.35 states per eV and atom at the Fermi level.", "The resistivity times λ is 20.6 × 10⁻¹⁶ Ω m² along a, 74.4 at 12° from the normal to the ab plane and 95.1 at 18° from b, with a harmonic mean of 41.4."]}, "run_times": {"this_property": ["r²SCAN+rVV10 single point with band energies, 15 runs (18 atoms, 100 k-points): from 33 s (bands at 98 k-points) to 9.8 min (bands at 921 k-points) on 16 vCPUs, summing to 48 min.", "BoltzTraP2, band interpolation and Boltzmann transport, 4 runs (18 atoms, 6 bands): from 2 s (98 irreducible k-points) to 13 s (1,838 irreducible k-points) on 4 vCPUs (AMD EPYC), summing to 21 s.", "BoltzTraP2, band interpolation and Boltzmann transport (18 atoms, 6 bands, 5,526 irreducible k-points): 64 s on 32 vCPUs (Intel Xeon).", "Together these used 13 vCPU-hours."]}}